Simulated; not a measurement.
{"material": "amorphous Ti₀.₉Nb₀.₁O₁.₂₅N₀.₅₃ on GaN", "family": "amorphous insulators on GaN and silicon carbide", "design": {"channel": "GaN", "host": "Ti", "guest": "Nb", "share": 0.1, "nitrogen": 0.3}, "what": "one periodic stack of amorphous Ti₀.₉Nb₀.₁O₁.₂₅N₀.₅₃ and GaN(0001), with two interfaces", "formula": "Ga120Nb4Ti36H18N144O55", "method": "Quenched from the melt with the learned potential PET-MAD, and partly relaxed in r²SCAN with the channel's inner planes held. The barriers use this stack's line-up, HSE06 edges for the channel, and dielectric-dependent PBE0 edges for the vibrating glass. The channel is two mirrored halves, whose backs are capped with hydrogen and face each other across a gap.", "check_against_measurements": {"summary": "Barriers for holes were compared with 18 photoemission values from three groups, mostly of simple oxides on GaN. A change of insulator within one group's values was 0.63 eV off, against 1.03 eV for predicting no change, but among the metal oxides alone it was hardly better than predicting no change. Barriers for electrons failed the same check (1.6 eV off, no better than no change), and oxynitrides, the interface's own dipole and the other properties are unchecked.", "properties": {"barrier for holes": {"bar": "missed, with an error in a change of 0.63 eV, where 0.5 was allowed and predicting no change gives 1.03", "least_change_taken_as_resolved": "0.65 eV"}}, "failed": {"barrier for electrons": "an error in a change of 1.63 eV, against a bar of 0.50 and 1.60 for predicting no change"}}, "known_limit": "Against 12 measured cases on GaN and SiC, ten of this method's conduction edges were within about 0.8 eV, as often high as low. MgO's was about 3 eV too low, and that of an oxide of Al and Ti 1.5 eV too high. So a change in the barrier for electrons between insulators was no better than predicting none.", "caveats": ["By our own rule, a cell is partly crystallised if its cations' strongest Bragg peak is over half a perfect crystal's. Glassy ones have 0.15 to 0.4 of it, and some lie between.", "The hybrid's gaps of these glasses can miss those of real films by about 2 eV either way. Silica's is 9.9 eV against a measured 8.9 (Afanas'ev and Stesmans, 2000), and MgO's barriers on GaN are 2.3 eV for holes and 0.1 for electrons, against a measured 1.2 and 2.8 (Supardan and colleagues, 2019)."], "against_photoemission": "This very pair wasn't compared. In the check's TiO₂ on GaN, the insulator's conduction edge over the channel's valence edge is 0.53 eV above one group's measured value, and the barrier for holes is 0.34 eV above one group's measured value. Nitrogen moves the valence edge, and this design may miss by another amount.", "quench_ps": 13.8, "partly_crystallised": false, "strongest_bragg_peak_of_the_cations": 0.19, "barriers_ev": {"electrons": 0.014, "holes": 0.047}, "r2scan_gap_at_one_k_point_ev": 1.965, "largest_force_left_ev_angstrom": 0.118, "structure_from_learned_potential": {"lattice_angstrom": [[9.567, 5.524, 0.0], [-9.567, 5.524, 0.0], [0.0, 0.0, 46.115]], "sites_fractional": [["Ga", 0.0065, 0.5026, 0.608], ["Ga", 0.1732, 0.8365, 0.6098], ["Ga", 0.0113, 0.0086, 0.6095], ["Ga", 0.1731, 0.3373, 0.608], ["Ga", 0.3358, 0.6711, 0.6092], ["Ga", 0.3408, 0.1704, 0.6074], ["Ga", 0.5092, 0.5071, 0.6063], ["Ga", 0.6732, 0.8403, 0.609], ["Ga", 0.5044, 0.0041, 0.6086], ["Ga", 0.6695, 0.3347, 0.6067], ["Ga", 0.8377, 0.6729, 0.607], ["Ga", 0.8381, 0.1698, 0.6093], ["N", 0.17, 0.6682, 0.5942], ["N", 0.3389, 0.0043, 0.5941], ["N", 0.1757, 0.1728, 0.5938], ["N", 0.3385, 0.5056, 0.5943], ["N", 0.5051, 0.8371, 0.5954], ["N", 0.5053, 0.3376, 0.5938], ["N", 0.6748, 0.6766, 0.5933], ["N", 0.8412, 0.0047, 0.5956], ["N", 0.6724, 0.1692, 0.5944], ["N", 0.8374, 0.5038, 0.5946], ["N", 0.0068, 0.8388, 0.5957], ["N", 0.0038, 0.3343, 0.5942], ["Ga", 0.1673, 0.667, 0.5522], ["Ga", 0.3338, 0.0003, 0.5521], ["Ga", 0.1678, 0.1675, 0.5519], ["Ga", 0.3334, 0.5008, 0.5521], ["Ga", 0.5005, 0.8334, 0.5525], ["Ga", 0.5002, 0.3335, 0.5515], ["Ga", 0.6679, 0.6685, 0.5515], ["Ga", 0.8347, 0.0007, 0.5527], ["Ga", 0.6675, 0.1665, 0.552], ["Ga", 0.8341, 0.5005, 0.552], ["Ga", 0.0018, 0.8347, 0.5527], ["Ga", 0.0003, 0.3331, 0.5521], ["N", 0.0, 0.5, 0.5382], ["N", 0.1667, 0.8333, 0.5382], ["N", 0.0, 0.0, 0.5382], ["N", 0.1667, 0.3333, 0.5382], ["N", 0.3333, 0.6667, 0.5382], ["N", 0.3333, 0.1667, 0.5382], ["N", 0.5, 0.5, 0.5382], ["N", 0.6667, 0.8333, 0.5382], ["N", 0.5, 0.0, 0.5382], ["N", 0.6667, 0.3333, 0.5382], ["N", 0.8333, 0.6667, 0.5382], ["N", 0.8333, 0.1667, 0.5382], ["Ga", 0.0, 0.5, 0.4958], ["Ga", 0.1667, 0.8333, 0.4958], ["Ga", 0.0, 0.0, 0.4958], ["Ga", 0.1667, 0.3333, 0.4958], ["Ga", 0.3333, 0.6667, 0.4958], ["Ga", 0.3333, 0.1667, 0.4958], ["Ga", 0.5, 0.5, 0.4958], ["Ga", 0.6667, 0.8333, 0.4958], ["Ga", 0.5, 0.0, 0.4958], ["Ga", 0.6667, 0.3333, 0.4958], ["Ga", 0.8333, 0.6667, 0.4958], ["Ga", 0.8333, 0.1667, 0.4958], ["N", 0.1667, 0.6667, 0.4819], ["N", 0.3333, 1.0, 0.4819], ["N", 0.1667, 0.1667, 0.4819], ["N", 0.3333, 0.5, 0.4819], ["N", 0.5, 0.8333, 0.4819], ["N", 0.5, 0.3333, 0.4819], ["N", 0.6667, 0.6667, 0.4819], ["N", 0.8333, 1.0, 0.4819], ["N", 0.6667, 0.1667, 0.4819], ["N", 0.8333, 0.5, 0.4819], ["N", 0.0, 0.8333, 0.4819], ["N", 1.0, 0.3333, 0.4819], ["Ga", 0.1667, 0.6667, 0.4395], ["Ga", 0.3333, 1.0, 0.4395], ["Ga", 0.1667, 0.1667, 0.4395], ["Ga", 0.3333, 0.5, 0.4395], ["Ga", 0.5, 0.8333, 0.4395], ["Ga", 0.5, 0.3333, 0.4395], ["Ga", 0.6667, 0.6667, 0.4395], ["Ga", 0.8333, 1.0, 0.4395], ["Ga", 0.6667, 0.1667, 0.4395], ["Ga", 0.8333, 0.5, 0.4395], ["Ga", 0.0, 0.8333, 0.4395], ["Ga", 1.0, 0.3333, 0.4395], ["N", 0.0, 0.5, 0.4256], ["N", 0.1667, 0.8333, 0.4256], ["N", 0.0, 0.0, 0.4256], ["N", 0.1667, 0.3333, 0.4256], ["N", 0.3333, 0.6667, 0.4256], ["N", 0.3333, 0.1667, 0.4256], ["N", 0.5, 0.5, 0.4256], ["N", 0.6667, 0.8333, 0.4256], ["N", 0.5, 0.0, 0.4256], ["N", 0.6667, 0.3333, 0.4256], ["N", 0.8333, 0.6667, 0.4256], ["N", 0.8333, 0.1667, 0.4256], ["Ga", 0.0, 0.5, 0.3831], ["Ga", 0.1667, 0.8333, 0.3831], ["Ga", 0.0, 0.0, 0.3831], ["Ga", 0.1667, 0.3333, 0.3831], ["Ga", 0.3333, 0.6667, 0.3831], ["Ga", 0.3333, 0.1667, 0.3831], ["Ga", 0.5, 0.5, 0.3831], ["Ga", 0.6667, 0.8333, 0.3831], ["Ga", 0.5, 0.0, 0.3831], ["Ga", 0.6667, 0.3333, 0.3831], ["Ga", 0.8333, 0.6667, 0.3831], ["Ga", 0.8333, 0.1667, 0.3831], ["N", 0.1667, 0.6667, 0.3693], ["N", 0.3333, 1.0, 0.3693], ["N", 0.1667, 0.1667, 0.3693], ["N", 0.3333, 0.5, 0.3693], ["N", 0.5, 0.8333, 0.3693], ["N", 0.5, 0.3333, 0.3693], ["N", 0.6667, 0.6667, 0.3693], ["N", 0.8333, 1.0, 0.3693], ["N", 0.6667, 0.1667, 0.3693], ["N", 0.8333, 0.5, 0.3693], ["N", 0.0, 0.8333, 0.3693], ["N", 1.0, 0.3333, 0.3693], ["H", 0.3333, 1.0, 0.3472], ["H", 0.1667, 0.1667, 0.3472], ["H", 0.3333, 0.5, 0.3472], ["H", 0.5, 0.8333, 0.3472], ["H", 0.6667, 0.6667, 0.3472], ["H", 0.6667, 0.1667, 0.3472], ["H", 0.8333, 0.5, 0.3472], ["H", 0.0, 0.8333, 0.3472], ["H", 1.0, 0.3333, 0.3472], ["Ga", 0.9957, 0.5, 0.0006], ["Ga", 0.1637, 0.8355, 0.0006], ["Ga", 0.9953, 0.9977, 0.001], ["Ga", 0.1648, 0.3366, 0.0019], ["Ga", 0.3289, 0.6675, 0.0005], ["Ga", 0.3328, 0.1676, 0.001], ["Ga", 0.4952, 0.5029, 0.9994], ["Ga", 0.6608, 0.832, 0.9987], ["Ga", 0.4951, 0.0007, 0.9995], ["Ga", 0.6651, 0.3396, 0.9994], ["Ga", 0.8302, 0.6658, 0.0003], ["Ga", 0.8287, 0.1668, 0.9999], ["N", 0.1621, 0.6678, 0.0138], ["N", 0.3306, 0.0005, 0.0145], ["N", 0.1641, 0.167, 0.0136], ["N", 0.3297, 0.5016, 0.0148], ["N", 0.4977, 0.8355, 0.0139], ["N", 0.4968, 0.3367, 0.0143], ["N", 0.664, 0.6676, 0.0133], ["N", 0.8272, 0.998, 0.0136], ["N", 0.6627, 0.1691, 0.0125], ["N", 0.8313, 0.502, 0.015], ["N", 0.9957, 0.833, 0.0145], ["N", 0.9962, 0.3333, 0.0142], ["Ga", 0.1661, 0.6668, 0.0562], ["Ga", 0.3334, 1.0, 0.0565], ["Ga", 0.1667, 0.1666, 0.0564], ["Ga", 0.3336, 0.5005, 0.0567], ["Ga", 0.5002, 0.8338, 0.0561], ["Ga", 0.5001, 0.3342, 0.0562], ["Ga", 0.6664, 0.6669, 0.0559], ["Ga", 0.832, 0.9993, 0.0561], ["Ga", 0.666, 0.1672, 0.0557], ["Ga", 0.833, 0.5003, 0.0566], ["Ga", 0.9994, 0.8329, 0.0565], ["Ga", 0.9993, 0.3334, 0.0565], ["N", 0.0, 0.5, 0.0702], ["N", 0.1667, 0.8333, 0.0702], ["N", 0.0, 0.0, 0.0702], ["N", 0.1667, 0.3333, 0.0702], ["N", 0.3333, 0.6667, 0.0702], ["N", 0.3333, 0.1667, 0.0702], ["N", 0.5, 0.5, 0.0702], ["N", 0.6667, 0.8333, 0.0702], ["N", 0.5, 0.0, 0.0702], ["N", 0.6667, 0.3333, 0.0702], ["N", 0.8333, 0.6667, 0.0702], ["N", 0.8333, 0.1667, 0.0702], ["Ga", 0.0, 0.5, 0.1126], ["Ga", 0.1667, 0.8333, 0.1126], ["Ga", 0.0, 0.0, 0.1126], ["Ga", 0.1667, 0.3333, 0.1126], ["Ga", 0.3333, 0.6667, 0.1126], ["Ga", 0.3333, 0.1667, 0.1126], ["Ga", 0.5, 0.5, 0.1126], ["Ga", 0.6667, 0.8333, 0.1126], ["Ga", 0.5, 0.0, 0.1126], ["Ga", 0.6667, 0.3333, 0.1126], ["Ga", 0.8333, 0.6667, 0.1126], ["Ga", 0.8333, 0.1667, 0.1126], ["N", 0.1667, 0.6667, 0.1265], ["N", 0.3333, 1.0, 0.1265], ["N", 0.1667, 0.1667, 0.1265], ["N", 0.3333, 0.5, 0.1265], ["N", 0.5, 0.8333, 0.1265], ["N", 0.5, 0.3333, 0.1265], ["N", 0.6667, 0.6667, 0.1265], ["N", 0.8333, 1.0, 0.1265], ["N", 0.6667, 0.1667, 0.1265], ["N", 0.8333, 0.5, 0.1265], ["N", 0.0, 0.8333, 0.1265], ["N", 1.0, 0.3333, 0.1265], ["Ga", 0.1667, 0.6667, 0.169], ["Ga", 0.3333, 1.0, 0.169], ["Ga", 0.1667, 0.1667, 0.169], ["Ga", 0.3333, 0.5, 0.169], ["Ga", 0.5, 0.8333, 0.169], ["Ga", 0.5, 0.3333, 0.169], ["Ga", 0.6667, 0.6667, 0.169], ["Ga", 0.8333, 1.0, 0.169], ["Ga", 0.6667, 0.1667, 0.169], ["Ga", 0.8333, 0.5, 0.169], ["Ga", 0.0, 0.8333, 0.169], ["Ga", 1.0, 0.3333, 0.169], ["N", 0.0, 0.5, 0.1828], ["N", 0.1667, 0.8333, 0.1828], ["N", 0.0, 0.0, 0.1828], ["N", 0.1667, 0.3333, 0.1828], ["N", 0.3333, 0.6667, 0.1828], ["N", 0.3333, 0.1667, 0.1828], ["N", 0.5, 0.5, 0.1828], ["N", 0.6667, 0.8333, 0.1828], ["N", 0.5, 0.0, 0.1828], ["N", 0.6667, 0.3333, 0.1828], ["N", 0.8333, 0.6667, 0.1828], ["N", 0.8333, 0.1667, 0.1828], ["Ga", 0.0, 0.5, 0.2253], ["Ga", 0.1667, 0.8333, 0.2253], ["Ga", 0.0, 0.0, 0.2253], ["Ga", 0.1667, 0.3333, 0.2253], ["Ga", 0.3333, 0.6667, 0.2253], ["Ga", 0.3333, 0.1667, 0.2253], ["Ga", 0.5, 0.5, 0.2253], ["Ga", 0.6667, 0.8333, 0.2253], ["Ga", 0.5, 0.0, 0.2253], ["Ga", 0.6667, 0.3333, 0.2253], ["Ga", 0.8333, 0.6667, 0.2253], ["Ga", 0.8333, 0.1667, 0.2253], ["N", 0.1667, 0.6667, 0.2392], ["N", 0.3333, 1.0, 0.2392], ["N", 0.1667, 0.1667, 0.2392], ["N", 0.3333, 0.5, 0.2392], ["N", 0.5, 0.8333, 0.2392], ["N", 0.5, 0.3333, 0.2392], ["N", 0.6667, 0.6667, 0.2392], ["N", 0.8333, 1.0, 0.2392], ["N", 0.6667, 0.1667, 0.2392], ["N", 0.8333, 0.5, 0.2392], ["N", 0.0, 0.8333, 0.2392], ["N", 1.0, 0.3333, 0.2392], ["H", 0.3333, 1.0, 0.2613], ["H", 0.1667, 0.1667, 0.2613], ["H", 0.3333, 0.5, 0.2613], ["H", 0.5, 0.8333, 0.2613], ["H", 0.6667, 0.6667, 0.2613], ["H", 0.6667, 0.1667, 0.2613], ["H", 0.8333, 0.5, 0.2613], ["H", 0.0, 0.8333, 0.2613], ["H", 1.0, 0.3333, 0.2613], ["N", 0.1799, 0.344, 0.6498], ["O", 0.8585, 0.0604, 0.7025], ["O", 0.8462, 0.1605, 0.9601], ["O", 0.0077, 0.1586, 0.9071], ["O", 0.5396, 0.3146, 0.7052], ["N", 0.4822, 0.5499, 0.7367], ["O", 0.9764, 0.6317, 0.805], ["O", 0.4668, 0.9742, 0.9593], ["O", 0.8012, 0.3721, 0.9069], ["Ti", 0.8475, 0.4984, 0.9381], ["Ti", 0.0033, 0.8235, 0.937], ["O", 0.3651, 0.1845, 0.6491], ["Ti", 0.5021, 0.0579, 0.8283], ["O", 0.811, 0.7927, 0.9127], ["N", 0.8061, 0.6765, 0.8525], ["Nb", 0.3406, 0.0249, 0.9299], ["O", 0.0197, 0.9881, 0.8651], ["Ti", 0.1824, 0.7209, 0.75], ["Ti", 0.013, 0.336, 0.665], ["O", 0.0514, 0.3612, 0.7033], ["N", 0.5239, 0.0216, 0.65], ["O", 0.3644, 0.9027, 0.7448], ["Nb", 0.1677, 0.6914, 0.8976], ["Ti", 0.2615, 0.343, 0.7827], ["Ti", 0.6454, 0.2635, 0.8862], ["O", 0.4819, 0.6682, 0.9147], ["N", 0.5516, 0.7884, 0.7632], ["N", 0.4368, 0.1918, 0.8158], ["O", 0.9537, 0.2319, 0.7522], ["Ti", 0.9932, 0.16, 0.9455], ["O", 0.2594, 0.7681, 0.7899], ["Ti", 0.6545, 0.5383, 0.8366], ["N", 0.2621, 0.6292, 0.7301], ["O", 0.4567, 0.403, 0.7789], ["Ti", 0.9123, 0.7972, 0.7332], ["O", 0.5216, 0.8954, 0.818], ["O", 0.6767, 0.1786, 0.6957], ["N", 0.7904, 0.6603, 0.7602], ["Ti", 0.2567, 0.0879, 0.8293], ["N", 0.4796, 0.1946, 0.9096], ["O", 0.4811, 0.5027, 0.8556], ["N", 0.2095, 0.2983, 0.7448], ["Ti", 0.6806, 0.7012, 0.6689], ["O", 0.3407, 0.3728, 0.6911], ["O", 0.155, 0.8661, 0.9613], ["Ti", 0.3897, 0.3509, 0.7273], ["N", 0.101, 0.9182, 0.8093], ["O", 0.8051, 0.7619, 0.7014], ["N", 0.3089, 0.3433, 0.9103], ["Ti", 0.6278, 0.6661, 0.932], ["O", 0.1931, 0.5381, 0.9074], ["Nb", 0.0926, 0.4263, 0.7455], ["O", 0.5439, 0.0851, 0.7856], ["O", 0.6888, 0.4438, 0.804], ["Ti", 0.7064, 0.0246, 0.6815], ["O", 0.1417, 0.7029, 0.8574], ["Ti", 0.3598, 0.8506, 0.6681], ["Ti", 0.8412, 0.5352, 0.7776], ["Ti", 0.5955, 0.6311, 0.7683], ["O", 0.1943, 0.4601, 0.7835], ["N", 0.9841, 0.4798, 0.6491], ["O", 0.1542, 0.333, 0.9601], ["O", 0.288, 0.2016, 0.8625], ["Ti", 0.4623, 0.7129, 0.7258], ["O", 0.6078, 0.6596, 0.8104], ["Ti", 0.5153, 0.1624, 0.6696], ["O", 0.9912, 0.0035, 0.9603], ["O", 0.9659, 0.485, 0.9611], ["N", 0.0051, 0.6801, 0.9157], ["N", 0.9731, 0.9741, 0.7523], ["Ti", 0.6586, 0.8419, 0.8219], ["O", 0.3175, 0.9574, 0.8399], ["Ti", 0.8345, 0.4984, 0.661], ["O", 0.832, 0.4897, 0.6998], ["Ti", 0.4478, 0.3724, 0.8808], ["O", 0.8191, 0.6523, 0.6481], ["O", 0.1596, 0.1773, 0.8051], ["O", 0.3728, 0.0184, 0.6938], ["O", 0.6274, 0.8078, 0.9582], ["O", 0.5166, 0.6556, 0.6901], ["Ti", 0.4509, 0.8061, 0.9407], ["O", 0.1046, 0.8271, 0.7311], ["Nb", 0.302, 0.4799, 0.9333], ["O", 0.3646, 0.1726, 0.9611], ["Ti", 0.2675, 0.0221, 0.7242], ["N", 0.1653, 0.9985, 0.9145], ["O", 0.5989, 0.4935, 0.9116], ["Ti", 0.4594, 0.8902, 0.7761], ["N", 0.2254, 0.8361, 0.6479], ["Ti", 0.3796, 0.5226, 0.6644], ["O", 0.6692, 0.3357, 0.6482], ["O", 0.3498, 0.6735, 0.6502], ["Ti", 0.5091, 0.3504, 0.9418], ["Ti", 0.0131, 0.1305, 0.729], ["O", 0.8512, 0.1722, 0.6503], ["O", 0.8322, 0.9522, 0.8077], ["Ti", 0.1408, 0.121, 0.891], ["Ti", 0.6986, 0.3301, 0.7172], ["O", 0.7019, 0.3481, 0.7567], ["O", 0.8441, 0.6768, 0.9593], ["N", 0.6708, 0.3843, 0.9596], ["N", 0.5325, 0.5429, 0.6461], ["Ti", 0.0055, 0.0007, 0.7937], ["N", 0.3228, 0.6605, 0.9598], ["O", 0.6242, 0.1351, 0.8576], ["N", 0.3348, 0.854, 0.9119], ["O", 0.6985, 0.8596, 0.8595], ["N", 0.0063, 0.5361, 0.7544], ["Ti", 0.2092, 0.1835, 0.6678], ["Ti", 0.1374, 0.7709, 0.8199], ["O", 0.5542, 0.8895, 0.7002], ["O", 0.7014, 0.858, 0.6506], ["O", 0.6127, 0.3752, 0.8625], ["O", 0.0672, 0.0479, 0.6479], ["Ti", 0.8413, 0.8311, 0.8728], ["Ti", 0.5248, 0.2652, 0.7811], ["N", 0.4763, 0.5028, 0.9581], ["O", 0.3858, 0.1746, 0.7497], ["N", 0.1744, 0.1048, 0.7066]]}, "structure_after_r2scan": {"lattice_angstrom": [[9.567, 5.524, 0.0], [-9.567, 5.524, 0.0], [0.0, 0.0, 46.115]], "sites_fractional": [["Ga", 0.0047, 0.5012, 0.6083], ["Ga", 0.1725, 0.8351, 0.6101], ["Ga", 0.0097, 0.0072, 0.6095], ["Ga", 0.1713, 0.3355, 0.6081], ["Ga", 0.3348, 0.6691, 0.6093], ["Ga", 0.3393, 0.1689, 0.6075], ["Ga", 0.5076, 0.5054, 0.6065], ["Ga", 0.6723, 0.8388, 0.6091], ["Ga", 0.5037, 0.0029, 0.6087], ["Ga", 0.668, 0.3328, 0.6068], ["Ga", 0.8364, 0.6708, 0.6071], ["Ga", 0.8369, 0.168, 0.6093], ["N", 0.1691, 0.6667, 0.5943], ["N", 0.3381, 0.003, 0.5942], ["N", 0.1747, 0.1713, 0.5938], ["N", 0.3374, 0.5041, 0.5943], ["N", 0.5042, 0.8356, 0.5954], ["N", 0.5043, 0.3362, 0.5938], ["N", 0.6736, 0.6752, 0.5936], ["N", 0.84, 0.0033, 0.5955], ["N", 0.6717, 0.1681, 0.5944], ["N", 0.8358, 0.5021, 0.5946], ["N", 0.0057, 0.8373, 0.5958], ["N", 0.0023, 0.3331, 0.5943], ["Ga", 0.1672, 0.6667, 0.5524], ["Ga", 0.3338, 0.0002, 0.5522], ["Ga", 0.1678, 0.1675, 0.552], ["Ga", 0.3332, 0.5007, 0.5522], ["Ga", 0.5004, 0.8334, 0.5527], ["Ga", 0.5001, 0.3334, 0.5517], ["Ga", 0.6678, 0.6685, 0.5517], ["Ga", 0.8345, 0.0006, 0.5527], ["Ga", 0.6674, 0.1664, 0.5521], ["Ga", 0.834, 0.5004, 0.5521], ["Ga", 0.0016, 0.8345, 0.5528], ["Ga", 0.0002, 0.3331, 0.5523], ["N", 0.0, 0.5, 0.5382], ["N", 0.1667, 0.8333, 0.5382], ["N", 0.0, 0.0, 0.5382], ["N", 0.1667, 0.3333, 0.5382], ["N", 0.3333, 0.6667, 0.5382], ["N", 0.3333, 0.1667, 0.5382], ["N", 0.5, 0.5, 0.5382], ["N", 0.6667, 0.8333, 0.5382], ["N", 0.5, 0.0, 0.5382], ["N", 0.6667, 0.3333, 0.5382], ["N", 0.8333, 0.6667, 0.5382], ["N", 0.8333, 0.1667, 0.5382], ["Ga", 0.0, 0.5, 0.4958], ["Ga", 0.1667, 0.8333, 0.4958], ["Ga", 0.0, 0.0, 0.4958], ["Ga", 0.1667, 0.3333, 0.4958], ["Ga", 0.3333, 0.6667, 0.4958], ["Ga", 0.3333, 0.1667, 0.4958], ["Ga", 0.5, 0.5, 0.4958], ["Ga", 0.6667, 0.8333, 0.4958], ["Ga", 0.5, 0.0, 0.4958], ["Ga", 0.6667, 0.3333, 0.4958], ["Ga", 0.8333, 0.6667, 0.4958], ["Ga", 0.8333, 0.1667, 0.4958], ["N", 0.1667, 0.6667, 0.4819], ["N", 0.3333, 1.0, 0.4819], ["N", 0.1667, 0.1667, 0.4819], ["N", 0.3333, 0.5, 0.4819], ["N", 0.5, 0.8333, 0.4819], ["N", 0.5, 0.3333, 0.4819], ["N", 0.6667, 0.6667, 0.4819], ["N", 0.8333, 1.0, 0.4819], ["N", 0.6667, 0.1667, 0.4819], ["N", 0.8333, 0.5, 0.4819], ["N", 0.0, 0.8333, 0.4819], ["N", 1.0, 0.3333, 0.4819], ["Ga", 0.1667, 0.6667, 0.4395], ["Ga", 0.3333, 1.0, 0.4395], ["Ga", 0.1667, 0.1667, 0.4395], ["Ga", 0.3333, 0.5, 0.4395], ["Ga", 0.5, 0.8333, 0.4395], ["Ga", 0.5, 0.3333, 0.4395], ["Ga", 0.6667, 0.6667, 0.4395], ["Ga", 0.8333, 1.0, 0.4395], ["Ga", 0.6667, 0.1667, 0.4395], ["Ga", 0.8333, 0.5, 0.4395], ["Ga", 0.0, 0.8333, 0.4395], ["Ga", 1.0, 0.3333, 0.4395], ["N", 0.0, 0.5, 0.4256], ["N", 0.1667, 0.8333, 0.4256], ["N", 0.0, 0.0, 0.4256], ["N", 0.1667, 0.3333, 0.4256], ["N", 0.3333, 0.6667, 0.4256], ["N", 0.3333, 0.1667, 0.4256], ["N", 0.5, 0.5, 0.4256], ["N", 0.6667, 0.8333, 0.4256], ["N", 0.5, 0.0, 0.4256], ["N", 0.6667, 0.3333, 0.4256], ["N", 0.8333, 0.6667, 0.4256], ["N", 0.8333, 0.1667, 0.4256], ["Ga", 0.0, 0.5, 0.3831], ["Ga", 0.1667, 0.8333, 0.3831], ["Ga", 0.0, 0.0, 0.3831], ["Ga", 0.1667, 0.3333, 0.3831], ["Ga", 0.3333, 0.6667, 0.3831], ["Ga", 0.3333, 0.1667, 0.3831], ["Ga", 0.5, 0.5, 0.3831], ["Ga", 0.6667, 0.8333, 0.3831], ["Ga", 0.5, 0.0, 0.3831], ["Ga", 0.6667, 0.3333, 0.3831], ["Ga", 0.8333, 0.6667, 0.3831], ["Ga", 0.8333, 0.1667, 0.3831], ["N", 0.1667, 0.6667, 0.3693], ["N", 0.3333, 1.0, 0.3693], ["N", 0.1667, 0.1667, 0.3693], ["N", 0.3333, 0.5, 0.3693], ["N", 0.5, 0.8333, 0.3693], ["N", 0.5, 0.3333, 0.3693], ["N", 0.6667, 0.6667, 0.3693], ["N", 0.8333, 1.0, 0.3693], ["N", 0.6667, 0.1667, 0.3693], ["N", 0.8333, 0.5, 0.3693], ["N", 0.0, 0.8333, 0.3693], ["N", 1.0, 0.3333, 0.3693], ["H", 0.3333, 1.0, 0.3472], ["H", 0.1667, 0.1667, 0.3472], ["H", 0.3333, 0.5, 0.3472], ["H", 0.5, 0.8333, 0.3472], ["H", 0.6667, 0.6667, 0.3472], ["H", 0.6667, 0.1667, 0.3472], ["H", 0.8333, 0.5, 0.3472], ["H", 0.0, 0.8333, 0.3472], ["H", 1.0, 0.3333, 0.3472], ["Ga", 0.9946, 0.4962, 0.0005], ["Ga", 0.1632, 0.8332, 0.0004], ["Ga", 0.9943, 0.9947, 0.0012], ["Ga", 0.1635, 0.3331, 0.0017], ["Ga", 0.3272, 0.6635, 0.0003], ["Ga", 0.3321, 0.164, 0.0008], ["Ga", 0.4938, 0.499, 0.9993], ["Ga", 0.6601, 0.8284, 0.9984], ["Ga", 0.4938, 0.9963, 0.9994], ["Ga", 0.6645, 0.3363, 0.9994], ["Ga", 0.8305, 0.6626, 0.0003], ["Ga", 0.8284, 0.1634, 0.9999], ["N", 0.1608, 0.665, 0.0136], ["N", 0.3303, 0.9976, 0.0145], ["N", 0.1638, 0.1643, 0.0135], ["N", 0.3287, 0.4982, 0.0147], ["N", 0.4967, 0.8315, 0.0138], ["N", 0.496, 0.3333, 0.0142], ["N", 0.6636, 0.6644, 0.0131], ["N", 0.8262, 0.9946, 0.0137], ["N", 0.6618, 0.1654, 0.0124], ["N", 0.831, 0.4989, 0.0149], ["N", 0.9956, 0.8304, 0.0144], ["N", 0.9956, 0.3302, 0.0143], ["Ga", 0.1659, 0.6665, 0.0561], ["Ga", 0.3333, 0.9997, 0.0565], ["Ga", 0.1668, 0.1665, 0.0563], ["Ga", 0.3334, 0.5001, 0.0566], ["Ga", 0.5001, 0.8335, 0.0559], ["Ga", 0.4999, 0.3339, 0.0561], ["Ga", 0.6664, 0.6666, 0.0557], ["Ga", 0.8317, 0.9988, 0.056], ["Ga", 0.6658, 0.1667, 0.0556], ["Ga", 0.833, 0.5001, 0.0566], ["Ga", 0.9993, 0.8326, 0.0565], ["Ga", 0.9993, 0.3331, 0.0565], ["N", 0.0, 0.5, 0.0702], ["N", 0.1667, 0.8333, 0.0702], ["N", 0.0, 0.0, 0.0702], ["N", 0.1667, 0.3333, 0.0702], ["N", 0.3333, 0.6667, 0.0702], ["N", 0.3333, 0.1667, 0.0702], ["N", 0.5, 0.5, 0.0702], ["N", 0.6667, 0.8333, 0.0702], ["N", 0.5, 0.0, 0.0702], ["N", 0.6667, 0.3333, 0.0702], ["N", 0.8333, 0.6667, 0.0702], ["N", 0.8333, 0.1667, 0.0702], ["Ga", 0.0, 0.5, 0.1126], ["Ga", 0.1667, 0.8333, 0.1126], ["Ga", 0.0, 0.0, 0.1126], ["Ga", 0.1667, 0.3333, 0.1126], ["Ga", 0.3333, 0.6667, 0.1126], ["Ga", 0.3333, 0.1667, 0.1126], ["Ga", 0.5, 0.5, 0.1126], ["Ga", 0.6667, 0.8333, 0.1126], ["Ga", 0.5, 0.0, 0.1126], ["Ga", 0.6667, 0.3333, 0.1126], ["Ga", 0.8333, 0.6667, 0.1126], ["Ga", 0.8333, 0.1667, 0.1126], ["N", 0.1667, 0.6667, 0.1265], ["N", 0.3333, 1.0, 0.1265], ["N", 0.1667, 0.1667, 0.1265], ["N", 0.3333, 0.5, 0.1265], ["N", 0.5, 0.8333, 0.1265], ["N", 0.5, 0.3333, 0.1265], ["N", 0.6667, 0.6667, 0.1265], ["N", 0.8333, 1.0, 0.1265], ["N", 0.6667, 0.1667, 0.1265], ["N", 0.8333, 0.5, 0.1265], ["N", 0.0, 0.8333, 0.1265], ["N", 1.0, 0.3333, 0.1265], ["Ga", 0.1667, 0.6667, 0.169], ["Ga", 0.3333, 1.0, 0.169], ["Ga", 0.1667, 0.1667, 0.169], ["Ga", 0.3333, 0.5, 0.169], ["Ga", 0.5, 0.8333, 0.169], ["Ga", 0.5, 0.3333, 0.169], ["Ga", 0.6667, 0.6667, 0.169], ["Ga", 0.8333, 1.0, 0.169], ["Ga", 0.6667, 0.1667, 0.169], ["Ga", 0.8333, 0.5, 0.169], ["Ga", 0.0, 0.8333, 0.169], ["Ga", 1.0, 0.3333, 0.169], ["N", 0.0, 0.5, 0.1828], ["N", 0.1667, 0.8333, 0.1828], ["N", 0.0, 0.0, 0.1828], ["N", 0.1667, 0.3333, 0.1828], ["N", 0.3333, 0.6667, 0.1828], ["N", 0.3333, 0.1667, 0.1828], ["N", 0.5, 0.5, 0.1828], ["N", 0.6667, 0.8333, 0.1828], ["N", 0.5, 0.0, 0.1828], ["N", 0.6667, 0.3333, 0.1828], ["N", 0.8333, 0.6667, 0.1828], ["N", 0.8333, 0.1667, 0.1828], ["Ga", 0.0, 0.5, 0.2253], ["Ga", 0.1667, 0.8333, 0.2253], ["Ga", 0.0, 0.0, 0.2253], ["Ga", 0.1667, 0.3333, 0.2253], ["Ga", 0.3333, 0.6667, 0.2253], ["Ga", 0.3333, 0.1667, 0.2253], ["Ga", 0.5, 0.5, 0.2253], ["Ga", 0.6667, 0.8333, 0.2253], ["Ga", 0.5, 0.0, 0.2253], ["Ga", 0.6667, 0.3333, 0.2253], ["Ga", 0.8333, 0.6667, 0.2253], ["Ga", 0.8333, 0.1667, 0.2253], ["N", 0.1667, 0.6667, 0.2392], ["N", 0.3333, 1.0, 0.2392], ["N", 0.1667, 0.1667, 0.2392], ["N", 0.3333, 0.5, 0.2392], ["N", 0.5, 0.8333, 0.2392], ["N", 0.5, 0.3333, 0.2392], ["N", 0.6667, 0.6667, 0.2392], ["N", 0.8333, 1.0, 0.2392], ["N", 0.6667, 0.1667, 0.2392], ["N", 0.8333, 0.5, 0.2392], ["N", 0.0, 0.8333, 0.2392], ["N", 1.0, 0.3333, 0.2392], ["H", 0.3333, 1.0, 0.2613], ["H", 0.1667, 0.1667, 0.2613], ["H", 0.3333, 0.5, 0.2613], ["H", 0.5, 0.8333, 0.2613], ["H", 0.6667, 0.6667, 0.2613], ["H", 0.6667, 0.1667, 0.2613], ["H", 0.8333, 0.5, 0.2613], ["H", 0.0, 0.8333, 0.2613], ["H", 1.0, 0.3333, 0.2613], ["N", 0.1769, 0.3421, 0.6496], ["O", 0.8496, 0.0498, 0.7022], ["O", 0.8458, 0.1534, 0.9603], ["O", 0.997, 0.1386, 0.9071], ["O", 0.5315, 0.3044, 0.7046], ["N", 0.4802, 0.5409, 0.7369], ["O", 0.9682, 0.6159, 0.8055], ["O", 0.4626, 0.9636, 0.9595], ["O", 0.7942, 0.362, 0.9064], ["Ti", 0.8457, 0.4871, 0.9379], ["Ti", 0.0001, 0.8112, 0.9365], ["O", 0.3618, 0.1797, 0.6489], ["Ti", 0.4894, 0.0428, 0.8283], ["O", 0.8067, 0.7773, 0.9129], ["N", 0.7919, 0.6622, 0.8527], ["Nb", 0.3332, 0.0108, 0.9301], ["O", 0.0127, 0.9709, 0.8641], ["Ti", 0.1772, 0.7107, 0.7499], ["Ti", 0.0092, 0.3313, 0.665], ["O", 0.0423, 0.35, 0.7032], ["N", 0.5201, 0.0142, 0.6501], ["O", 0.3604, 0.8897, 0.7448], ["Nb", 0.1652, 0.68, 0.8973], ["Ti", 0.2488, 0.3242, 0.7827], ["Ti", 0.6371, 0.2524, 0.8858], ["O", 0.4769, 0.6574, 0.915], ["N", 0.547, 0.7777, 0.7629], ["N", 0.4222, 0.1757, 0.8156], ["O", 0.948, 0.2195, 0.7522], ["Ti", 0.9918, 0.1515, 0.9456], ["O", 0.2512, 0.7541, 0.7897], ["Ti", 0.6402, 0.5234, 0.8365], ["N", 0.2559, 0.6156, 0.7302], ["O", 0.4429, 0.3868, 0.7784], ["Ti", 0.9081, 0.7853, 0.7332], ["O", 0.5142, 0.8815, 0.8182], ["O", 0.6714, 0.1714, 0.6955], ["N", 0.7877, 0.6516, 0.7607], ["Ti", 0.2419, 0.0707, 0.8296], ["N", 0.4732, 0.1827, 0.9095], ["O", 0.4693, 0.4889, 0.8557], ["N", 0.2025, 0.2836, 0.7447], ["Ti", 0.6752, 0.6951, 0.6692], ["O", 0.333, 0.3645, 0.6913], ["O", 0.1557, 0.8604, 0.961], ["Ti", 0.3855, 0.3437, 0.7275], ["N", 0.0894, 0.8996, 0.8085], ["O", 0.7984, 0.7501, 0.7017], ["N", 0.2988, 0.3312, 0.9101], ["Ti", 0.6208, 0.6523, 0.9322], ["O", 0.1898, 0.5279, 0.907], ["Nb", 0.0846, 0.416, 0.7459], ["O", 0.5363, 0.0733, 0.7861], ["O", 0.6775, 0.4318, 0.8036], ["Ti", 0.6984, 0.0165, 0.6813], ["O", 0.1362, 0.6876, 0.8574], ["Ti", 0.354, 0.8452, 0.6684], ["Ti", 0.8336, 0.5229, 0.7779], ["Ti", 0.592, 0.6243, 0.7684], ["O", 0.1817, 0.4427, 0.7836], ["N", 0.9789, 0.4757, 0.6494], ["O", 0.1523, 0.3253, 0.9603], ["O", 0.2783, 0.1876, 0.8626], ["Ti", 0.4564, 0.7049, 0.7258], ["O", 0.5928, 0.6438, 0.8105], ["Ti", 0.5101, 0.1567, 0.6696], ["O", 0.9901, 0.9969, 0.9607], ["O", 0.9628, 0.4731, 0.9611], ["N", 0.0028, 0.6676, 0.9159], ["N", 0.9625, 0.9608, 0.752], ["Ti", 0.6475, 0.8246, 0.8238], ["O", 0.3037, 0.9411, 0.8396], ["Ti", 0.8281, 0.4925, 0.6614], ["O", 0.8232, 0.4809, 0.7001], ["Ti", 0.4373, 0.3582, 0.8808], ["O", 0.8138, 0.6459, 0.6479], ["O", 0.1438, 0.1575, 0.8052], ["O", 0.37, 0.011, 0.6939], ["O", 0.6244, 0.7982, 0.9582], ["O", 0.5119, 0.6484, 0.6901], ["Ti", 0.4472, 0.7964, 0.9409], ["O", 0.1003, 0.8176, 0.731], ["Nb", 0.2977, 0.4696, 0.9329], ["O", 0.3625, 0.1649, 0.9609], ["Ti", 0.2606, 0.012, 0.7239], ["N", 0.159, 0.9849, 0.914], ["O", 0.5895, 0.4801, 0.9113], ["Ti", 0.4546, 0.8796, 0.7764], ["N", 0.2199, 0.8322, 0.6484], ["Ti", 0.3742, 0.5163, 0.6648], ["O", 0.6644, 0.3294, 0.6481], ["O", 0.3467, 0.6692, 0.6501], ["Ti", 0.5072, 0.3392, 0.9419], ["Ti", 0.0032, 0.118, 0.729], ["O", 0.848, 0.1691, 0.6501], ["O", 0.8185, 0.9313, 0.808], ["Ti", 0.1287, 0.1029, 0.8902], ["Ti", 0.6901, 0.3203, 0.7175], ["O", 0.6945, 0.3358, 0.7567], ["O", 0.8457, 0.6671, 0.9596], ["N", 0.6689, 0.3759, 0.9595], ["N", 0.5269, 0.5355, 0.6465], ["Ti", 0.9921, 0.9819, 0.7935], ["N", 0.3189, 0.6517, 0.9598], ["O", 0.612, 0.1214, 0.8575], ["N", 0.3325, 0.8437, 0.9116], ["O", 0.6909, 0.85, 0.8612], ["N", 0.0013, 0.5277, 0.754], ["Ti", 0.2058, 0.1778, 0.6681], ["Ti", 0.1303, 0.7557, 0.82], ["O", 0.5466, 0.8807, 0.6999], ["O", 0.6964, 0.8525, 0.6507], ["O", 0.6015, 0.3623, 0.8621], ["O", 0.063, 0.047, 0.6477], ["Ti", 0.8326, 0.8175, 0.8733], ["Ti", 0.5154, 0.2531, 0.7815], ["N", 0.4741, 0.4926, 0.9579], ["O", 0.3797, 0.1639, 0.7494], ["N", 0.1669, 0.0924, 0.7059]]}, "definitions": "The barrier for holes is the channel's valence edge less the insulator's, and that for electrons is the insulator's conduction edge less the channel's. By our own rule, the glass's valence edge passes over one filled level for every 20 anions, which in oxides usually puts it 0.2 to 0.7 eV under the highest, and with nitrogen can put it further. Its conduction edge passes over up to as many empty levels that are spread over fewer than ten atoms.", "run_times": ["r²SCAN and HSE06 on the channel's crystal (4 atoms): 11 s on 16 vCPUs (Intel Xeon).", "melt, quench and vibrations of the glass with PET-MAD, 6 runs (106 atoms): 1,038 to 2,767 s each on 4 vCPUs (AMD EPYC, Intel Xeon).", "r²SCAN relaxation of the glass in the DFT code, 6 runs (106 atoms): 136 to 566 s each on 16 vCPUs (AMD EPYC, Intel Xeon).", "levels of the glass in the DFT code, once with HSE06 and twice with dielectric-dependent PBE0, 6 runs (106 atoms): 276 to 607 s each on 16 vCPUs (AMD EPYC, Intel Xeon).", "melt and quench of the insulator on the channel with PET-MAD, 10 runs (287 atoms): 681 to 1,826 s each on 16 vCPUs (AMD EPYC, Intel Xeon).", "r²SCAN relaxation of the stack in the DFT code, 10 runs (377 atoms): 422 to 1,109 s each on 16 vCPUs (AMD EPYC, Intel Xeon)."]}